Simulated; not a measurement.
{"formula": "V3FeRh4", "space_group": "Pmc2_1", "property": "orbital make-up of the electronic states", "method": {"name": "r²SCAN, with Löwdin's projections of the states", "program": "our DFT code", "known_error": "In our tests on 61 crystals, our DFT code and VASP agreed within 0.05 eV on a centre and 1 point on a share nine times in ten, but another choice of orbitals often changes a share by 10 to 60% of itself, and typically moves a centre by 0.1 eV, or by 0.3 for an early metal's d and 0.7 for a metal's p."}, "notes": ["Our DFT code projects the states on free atoms' orbitals, made orthogonal by Löwdin's method, and our own script averages over energy, so counts and shares are approximate.", "A shell's centre is the mean energy of the middle 80% of its filled states, over all its element's atoms, and its marks are the means around their 10% and 90% points. Its count includes its share of the bonds, so a formally empty shell has one too.", "Energies are from the Fermi level, and states are counted down to −12 eV, or −17 for V 3d. A shell may have gaps between its marks, so its centre is a mean and needn't be a level. Weight in a distant band can pull a mark far out, and the centre too.", "Densities of states are of both spins, and are converged to about 5%, except beside narrow peaks and in dips. Those at the Fermi level are averaged over about 0.1 eV, so beside a steep edge they take in its tail.", "The rest of the states lies in shells that aren't named, such as most elements' outer s, or in no orbital, as between the atoms. Most metals' empty p shells aren't projected on, so their neighbours' counts and shares take in part of that weight.", "The remaining notes are on the crystal's structure and ground state.", "r²SCAN puts the magnetic metals Cr, Fe and Co too low in energy beside many of their compounds, so one that has been made can seem unstable, most of all where that element is among its competing phases.", "r²SCAN can give a metal moments that are too large, or that the real one lacks, and can choose the wrong order."], "structure": {"cell": {"a": 5.557, "b": 4.408, "c": 8.747}, "sites": [["V", "2a", 0, 0.0589, 0], ["V", "2a", 0, 0.4348, 0.2146], ["V", "2b", 0.5, 0.0685, 0.0067], ["Fe", "2b", 0.5, 0.4305, 0.2109], ["Rh", "4c", 0.2497, 0.0741, 0.7487], ["Rh", "4c", 0.2498, 0.4324, 0.4644]], "relaxed_in": "r²SCAN", "starting_structure": "a calculated one from the Alexandria database"}, "values": {"filled_shells": {"V 3d": {"electrons_per_atom": 3.8, "centre_eV": -2.44, "lower_mark_eV": -5.0, "upper_mark_eV": -0.6}, "Fe 3d": {"electrons_per_atom": 6.5, "centre_eV": -3.52, "lower_mark_eV": -5.4, "upper_mark_eV": -1.1}, "Rh 4d": {"electrons_per_atom": 8.3, "centre_eV": -3.41, "lower_mark_eV": -5.2, "upper_mark_eV": -1.4}}, "states_at_the_fermi_level_per_eV_per_atom": 0.48, "mean_states_per_eV_per_atom_in_ranges_from_the_fermi_level": {"−1.5 to 0 eV": 0.84, "−0.3 to 0 eV": 0.46, "0 to 0.3 eV": 0.76, "0 to 1.5 eV": 1.4}, "shares_at_the_fermi_level_percent": {"V 3d": 57, "Rh 4d": 26, "Fe 3d": 6, "the rest": 12}, "states_at_the_fermi_level_per_eV_per_atom_of_its_element": {"V 3d": 0.74, "Fe 3d": 0.22, "Rh 4d": 0.25}}, "ground_state": {"method": "r²SCAN", "program": "our DFT code", "energy_above_hull_meV_per_atom": 5, "magnetic_order": "ferrimagnetic"}, "notes_on_the_results": {"notes": ["Within 1.5 eV of the Fermi level the density of states, per eV and atom and averaged over about 0.1 eV, is highest (1.81) at +1.00 eV. Within 1.5 eV of the Fermi level it is lowest (0.44) at −0.10 eV.", "The remaining notes are on the crystal's structure and ground state.", "The crystal's relaxation began in space group Pmma with 16 atoms in the primitive cell, and didn't keep that symmetry."]}, "run_times": {"this_property": ["Our DFT code, r²SCAN single point with density of states (32 atoms, 112 k-points, 768-point k-mesh for the density of states, spin-polarised): 22 min on 16 vCPUs (Intel Xeon)."]}}